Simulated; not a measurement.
{"formula": "LaIn2Sb", "space_group": "P4/mmm", "property": "orbital make-up of the electronic states", "method": {"name": "r²SCAN+rVV10, with Löwdin's projections of the states", "program": "our DFT code", "known_error": "In our tests on 61 crystals, our DFT code and VASP agreed within 0.05 eV on a centre and 1 point on a share nine times in ten, but another choice of orbitals often changes a share by 10 to 60% of itself, and typically moves a centre by 0.1 eV, or by 0.3 for an early metal's d and 0.7 for a metal's p."}, "notes": ["Our DFT code projects the states on free atoms' orbitals, made orthogonal by Löwdin's method, and our own script averages over energy, so counts and shares are approximate.", "A shell's centre is the mean energy of the middle 80% of its filled states, over all its element's atoms, and its marks are the means around their 10% and 90% points. Its count includes its share of the bonds, so a formally empty shell has one too.", "Energies are from the Fermi level, and states are counted down to −12 eV, or −17 for La 5d, In 5s, In 5p, Sb 5s and Sb 5p. A shell may have gaps between its marks, so its centre is a mean and needn't be a level. Weight in a distant band can pull a mark far out, and the centre too.", "Densities of states are of both spins, and are converged to about 5%, except beside narrow peaks and in dips. Those at the Fermi level are averaged over about 0.1 eV, so beside a steep edge they take in its tail.", "The rest of the states lies in shells that aren't named, such as most elements' outer s, or in no orbital, as between the atoms. Most metals' empty p shells aren't projected on, so their neighbours' counts and shares take in part of that weight.", "The d shell of La is wide enough to take in part of the neighbours' states, so its weight in the filled states and at the Fermi level can be too high.", "The f shell of La is empty in the free atom, so its count is mixed in from other states, and its weight in the filled states and at the Fermi level depends much on the projection.", "These states are calculated without spin–orbit coupling, which would split In 5p and Sb 5p."], "structure": {"cell": {"a": 4.688, "c": 4.95}, "sites": [["La", "1a", 0, 0, 0], ["In", "2e", 0, 0.5, 0.5], ["Sb", "1c", 0.5, 0.5, 0]], "relaxed_in": "r²SCAN+rVV10", "starting_structure": "a calculated one from the Alexandria database"}, "values": {"filled_shells": {"La 5d": {"electrons_per_atom": 2.4, "centre_eV": -2.68, "lower_mark_eV": -7.1, "upper_mark_eV": -0.4}, "La 4f": {"electrons_per_atom": 0.2, "centre_eV": -1.23, "lower_mark_eV": -3.9, "upper_mark_eV": -0.1}, "In 5s": {"electrons_per_atom": 1.3, "centre_eV": -5.03, "lower_mark_eV": -7.4, "upper_mark_eV": -1.3}, "In 5p": {"electrons_per_atom": 1.7, "centre_eV": -2.92, "lower_mark_eV": null, "upper_mark_eV": -0.5}, "Sb 5s": {"electrons_per_atom": 1.6, "centre_eV": -9.26, "lower_mark_eV": -10.2, "upper_mark_eV": -4.6}, "Sb 5p": {"electrons_per_atom": 3.2, "centre_eV": -2.78, "lower_mark_eV": -5.7, "upper_mark_eV": -0.9}}, "states_at_the_fermi_level_per_eV_per_atom": 0.51, "mean_states_per_eV_per_atom_in_ranges_from_the_fermi_level": {"−1.5 to 0 eV": 0.48, "−0.3 to 0 eV": 0.58, "0 to 0.3 eV": 0.48, "0 to 1.5 eV": 0.58}, "shares_at_the_fermi_level_percent": {"In 5p": 33, "La 5d": 26, "Sb 5p": 18, "In 5s": 10, "La 4f": 7, "Sb 5s": 2, "the rest": 3}, "states_at_the_fermi_level_per_eV_per_atom_of_its_element": {"La 5d": 0.53, "La 4f": 0.15, "In 5s": 0.1, "In 5p": 0.34, "Sb 5s": 0.044, "Sb 5p": 0.37}}, "ground_state": {"method": "r²SCAN+rVV10", "program": "our DFT code", "energy_above_hull_meV_per_atom": 70, "magnetic_order": "none"}, "notes_on_the_results": {"notes": ["Part of In 5p lies far down, among the s bands, which pull its lower mark down to −8.1 eV, so that isn't given as a value.", "Within 1.5 eV of the Fermi level the density of states, per eV and atom and averaged over about 0.1 eV, is highest (0.80) at +1.30 eV. Within 1.5 eV of the Fermi level it is lowest (0.35) at −1.00 eV."]}, "run_times": {"this_property": ["Our DFT code, r²SCAN+rVV10 single point with density of states (4 atoms, 448 k-points, 2,548-point k-mesh for the density of states): 22 s on 4 vCPUs (AMD EPYC)."]}}